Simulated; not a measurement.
{"property": "binding energies and charge levels of a defect pair", "host": "zinc-blende ZnTe", "formula": "ZnTe", "space_group": "F-43m", "defect": "a vacancy of Te next to a vacancy of Zn", "symbol": "v_Te–v_Zn", "method": "The defects' values and the gaps are calculated by DFT, and not measured. The main ones are the hybrid HSE06's, with r²SCAN's beside them where those were obtained. The program is the DFT code (and for some runs version 0.2.0), a plane-wave PAW code, at 420 eV, with one mean-value k-point in each supercell. In every functional the cell is held at r²SCAN's lattice, and the host's sites and the distances between them are r²SCAN's. At each charge r²SCAN relaxed many starts in the small cell (sites, bonds made or broken, spins and random moves), and the best of those in the main cell. HSE06 then relaxed the best few at the charges that might be stable, with further starts where a carrier might settle on one atom. Charged cells have Kumagai and Oba's correction (Phys. Rev. B 89, 195205), by our own code, with the static permittivity. Band edges are the perfect crystal's in the same functional, a hybrid's from a coarse mesh plus r²SCAN's change to a fine one, and they aren't shifted to the measured gap. As a check of the size, r²SCAN's lowest structures were relaxed again in the large cell. There is no spin–orbit coupling, dispersion term or vibrational energy. Each run's spin is collinear and fixed. Open shells with no net spin were tried only on dangling bonds in a covalent crystal, or where some moments had turned over by themselves. Holes on separate anions were mostly tried only with parallel spins, so their net spin is undecided.", "known_error": "Against 60 measured levels of pairs, most of them in Si and none a deep one in an oxide, this method's HSE06 missed by 0.09 eV on average and by at most 0.42, so close levels or spins may be in the wrong order, and 14 of the 60 came out metastable or at or beyond a band's edge. Against 18 measured binding energies HSE06 missed by 0.21 eV on average and by at most 0.74, nearly always binding too strongly. Other functionals' values weren't checked against measurements. Levels in wide-gap oxides and nitrides are probably less sure, since they move with the share of exact exchange. The large cell moved about 95% of r²SCAN's levels and bindings by 0.09 eV or less, though it tends to move a layered host's further. Searching 61 defects again, with three times the random moves, found a lower state in HSE06 for 5 of them, by 0.2 to 0.5 eV, and at 7 of 183 stable charges.", "definitions": "The two parts are nearest neighbours of their kinds of site, and an interstitial lies beside its partner or on an atom beside it. A binding energy is the separate parts' energy less the pair's, so it's positive where they attract. At a fixed charge the parts share it in the cheapest way that their counted states allow, which may leave a hole (h⁺) or an electron (e⁻) to the crystal. At a given Fermi level each has its own stable charge, and electrons come and go at that level. A neutral defect is the lowest of its neutral state and its charged ones with their carriers given to the crystal, at the band's edge or self-trapped. Each charge has the lowest sites, shape and spin that were found for it, so a level may join states on unlike sites. Levels are thermodynamic. Stable charges, structures and unlabelled values are HSE06's. A level at or just beyond an edge is of a localised state, and may lie inside the real gap, above all where HSE06's is too narrow. Another functional's values are for the same charges, from its own valence band, and may lie outside its own gap. They're left out where no such state was obtained in it, or its lowest isn't counted. A state isn't counted if a carrier has over 30% of its weight spread on the far half of the atoms, so shallow, hydrogen-like levels are missing, and such a donor or acceptor shows as charged across the gap. Nor is one in which the host breaks down at an extreme charge, by joining its anions with more holes than the parts bring or by further atoms leaving their sites, though most that have a milder charge's shape do count, as do most pairs with v_O at +2. Such states weren't searched in full. A state's energy is its cell's less the perfect cell's, with its electrons exchanged at the valence band's top and no reservoir for its atoms. Its nearest atoms are in Å from its middle. An atom's moment is the spin in its share of the cell, which can be a neighbour's dangling bond's. A small v is a vacancy.", "notes_with_values_in_HSE06_unless_they_name_another_method": ["Some of these results are doubtful; see the notes after them."], "band_gap_eV": {"HSE06": 2.24, "r2SCAN": 1.79}, "binding_energies": {"at_fixed_charge": [{"reaction": "v_Te(+2) + v_Zn(-2) → v_Te–v_Zn(0)", "binding_eV": {"HSE06": 1.78, "r2SCAN": 1.74, "r2SCAN_in_the_large_cell": 1.72}}, {"reaction": "v_Te(0) + v_Zn(-2) → v_Te–v_Zn(-2)", "binding_eV": {"HSE06": 0.74, "r2SCAN": 0.73, "r2SCAN_in_the_large_cell": 0.73}}], "by_fermi_level_in_HSE06": [{"fermi_level": "the valence band's top", "reaction": "v_Te(+2) + v_Zn(0) + 2 e⁻ → v_Te–v_Zn(0)", "binding_eV": {"HSE06": 1.04}}, {"fermi_level": "mid-gap", "reaction": "v_Te(0) + v_Zn(-2) → v_Te–v_Zn(0) + 2 e⁻", "binding_eV": {"HSE06": 1.68}}, {"fermi_level": "the conduction band's bottom", "reaction": "v_Te(0) + v_Zn(-2) → v_Te–v_Zn(-2)", "doubt": "Undecided, since in HSE06 it would move by -1.1 eV with the rearranged states that aren't counted.", "binding_eV": {"HSE06": 0.74}}], "between_neutral_defects_in_HSE06": {"binding_eV": {"HSE06": 3.17}, "with_their_carriers_in_the_crystal": []}}, "stable_charges_in_HSE06": [0, -2], "charge_transition_levels": [{"transition": "(0/-2)", "above_valence_band_eV": {"HSE06": 1.59, "r2SCAN": 1.27, "r2SCAN_in_the_large_cell": 1.26}, "below_conduction_band_in_HSE06_eV": 0.65}], "levels_of_metastable_charges_between": [{"transition": "(0/-1)", "above_valence_band_eV": {"HSE06": 2.13, "r2SCAN": 1.78}, "below_conduction_band_in_HSE06_eV": 0.1}, {"transition": "(-1/-2)", "above_valence_band_eV": {"HSE06": 1.04, "r2SCAN": 0.75}, "below_conduction_band_in_HSE06_eV": 1.19}], "parts_alone": {"v_Te": {"stable_charges_in_HSE06": [2, 0], "charge_transition_levels": [{"transition": "(+2/0)", "above_valence_band_eV": {"HSE06": 1.07, "r2SCAN": 0.77, "r2SCAN_in_the_large_cell": 0.77}, "below_conduction_band_in_HSE06_eV": 1.17}], "levels_of_metastable_charges_between": [{"transition": "(+2/+1)", "above_valence_band_eV": {"HSE06": 1.56, "r2SCAN": 1.24, "r2SCAN_in_the_large_cell": 1.24}, "below_conduction_band_in_HSE06_eV": 0.67}, {"transition": "(+1/0)", "above_valence_band_eV": {"HSE06": 0.57, "r2SCAN": 0.29, "r2SCAN_in_the_large_cell": 0.29}, "below_conduction_band_in_HSE06_eV": 1.67}]}, "v_Zn": {"stable_charges_in_HSE06": [0, -1, -2], "charge_transition_levels": [{"transition": "(0/-1)", "above_valence_band_eV": {"HSE06": 0.29, "r2SCAN": 0.15, "r2SCAN_in_the_large_cell": 0.13}, "below_conduction_band_in_HSE06_eV": 1.95}, {"transition": "(-1/-2)", "above_valence_band_eV": {"HSE06": 0.46, "r2SCAN": 0.34, "r2SCAN_in_the_large_cell": 0.33}, "below_conduction_band_in_HSE06_eV": 1.78}]}}, "states": [{"method": "HSE06", "charge": 2, "stable_for_fermi_levels_eV": null, "net_spin_μB": 0, "structure": "A 4-fold site of Te is empty. A 4-fold site of Zn is empty. The two empty sites are 2.65 Å apart. Of the host's other atoms, these have drawn together: Te–Te from 4.32 to 2.80 Å. Of the host's other atoms, these have drawn apart: Zn–Te from 2.65 to 3.83 Å and Zn–Te from 2.65 to 3.82 Å.", "energy_eV": {"HSE06": 10306.836}, "of_which_Kumagai_Oba_correction_eV": 0.171}, {"method": "HSE06", "charge": 1, "stable_for_fermi_levels_eV": null, "net_spin_μB": 1, "structure": "A 4-fold site of Te is empty. A 4-fold site of Zn is empty. The two empty sites are 2.65 Å apart. Its largest moments, in μB, are 0.35 on Te.", "energy_eV": {"HSE06": 10306.65}, "of_which_Kumagai_Oba_correction_eV": -0.025}, {"method": "HSE06", "charge": 0, "stable_for_fermi_levels_eV": [0.0, 1.59], "net_spin_μB": 0, "structure": "A 4-fold site of Te is empty. A 4-fold site of Zn is empty. The two empty sites are 2.65 Å apart.", "energy_eV": {"HSE06": 10306.637}, "of_which_Kumagai_Oba_correction_eV": 0, "nearest_atoms": ["Te 2.16 -2.16 -0.65", "Te 2.16 0.65 2.16", "Te -0.66 -2.16 2.16", "Zn -2.63 -1.16 -2.63", "Zn -2.63 2.63 1.16", "Zn 1.16 2.63 -2.63"]}, {"method": "HSE06", "charge": -1, "stable_for_fermi_levels_eV": null, "net_spin_μB": 1, "structure": "A 4-fold site of Te is empty. A 4-fold site of Zn is empty. The two empty sites are 2.65 Å apart. Its largest moments, in μB, are 0.53 on Zn.", "energy_eV": {"HSE06": 10308.768}, "of_which_Kumagai_Oba_correction_eV": 0.213}, {"method": "HSE06", "charge": -2, "stable_for_fermi_levels_eV": [1.59, 2.24], "net_spin_μB": 0, "structure": "A 4-fold site of Te is empty. A 4-fold site of Zn is empty. The two empty sites are 2.65 Å apart. Of the host's other atoms, these have drawn together: Zn–Zn from 4.32 to 2.53 Å.", "energy_eV": {"HSE06": 10309.813}, "of_which_Kumagai_Oba_correction_eV": 0.619, "nearest_atoms": ["Zn -1.61 -0.13 -2.16", "Zn 0.18 1.67 -2.15", "Te 2.16 0.64 2.17", "Te -0.65 -2.16 2.17", "Te 2.17 -2.16 -0.67", "Zn -2.57 2.57 1.07"]}], "search": {"charges_tried": [-4, -3, -2, -1, 0, 1, 2, 3, 4], "r2SCAN_relaxations_in_the_small_cell": 418, "r2SCAN_relaxations_in_the_main_cell": 53, "HSE06_relaxations": 11}, "host_crystal": {"lattice": "relaxed in r²SCAN", "primitive_cell_Å": ["3.0569 -3.0569 0.0000", "-3.0569 0.0000 -3.0569", "3.0569 3.0569 0.0000"], "atoms_Å": ["Zn 0.0000 0.0000 0.0000", "Te 1.5284 -1.5284 -1.5284"], "static_permittivity_in_r2SCAN_xx_yy_zz": [10.5, 10.5, 10.5], "supercells": {"small": {"atoms": 64, "nearest_image_Å": 12.2}, "main": {"atoms": 216, "nearest_image_Å": 18.3, "matrix": [[-3, -6, -3], [-3, 0, 3], [-3, 0, -3]], "k_point": [0.23, -0.23, -0.25]}, "large": {"atoms": 384, "nearest_image_Å": 24.5}}}, "notes_on_the_results": {"notes_with_values_in_HSE06_unless_they_name_another_method": ["In r²SCAN, at some Fermi levels, the atoms of v_Te are lower as another defect of charge -2, which isn't counted. There: One Zn lies 0.38 Å from a 4-fold site of Te, with 3 Zn at 2.34 to 2.59 Å. One Zn lies between the sites, with 2 Zn at 2.54 to 2.64 Å and 2 Te at 2.64 to 2.71 Å. A 4-fold site of Zn is empty, 2.92 Å from the Zn and 1.24 Å from the Zn. A 4-fold site of Zn is empty, 2.65 Å from the Zn and 4.14 Å from the Zn. The two empty sites are 4.32 Å apart. Those two atoms are 2.54 Å apart.", "v_Te(-2) has a state in which atoms of the host have left their sites to take the further electrons, which isn't counted. It would lie under the more positive charges for a Fermi level above 1.69 eV.", "v_Te(-1) has a state in which atoms of the host have left their sites to take the further electrons, which isn't counted. It would lie under the more positive charges for a Fermi level above 1.90 eV.", "v_Zn(0) has another spin within 0.1 eV, so its spin is undecided."]}, "run_times": ["search of many r²SCAN relaxations, four at a time, in the small cell, 15 runs (62 to 63 atoms): 1,363 to 5,601 s each on 16 vCPUs (AMD EPYC).", "r²SCAN relaxation, in the main cell, 55 runs: 6 to 48 s each on one H100.", "HSE06 band edges, in the primitive cell (2 atoms): 12 s on 32 vCPUs (AMD EPYC).", "r²SCAN band edges, in the primitive cell, 2 runs (2 atoms): 6 to 27 s each on 32 vCPUs (AMD EPYC).", "HSE06 relaxation, in the main cell, 12 runs: 19 to 105 s each on one H100.", "r²SCAN relaxation, in the large cell, 5 runs: 12 to 34 s each on one H100."]}